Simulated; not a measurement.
{"step": "Ru(acac)3* → Ru(acac)2* + acac*", "covered_by": "Al*, 21 in the cell, or 13.2 a nm²", "abbreviations": {"acac": "acetylacetonate, C5H7O2"}, "face": "Ru(0001)", "about": "Part of a network of reactions for the thermal atomic layer deposition of Ru on itself. The slab was cut from the crystal at rev-vdW-DF2's lattice (a = 2.711, c = 4.276 Å), and is 6.4 Å thick, with its lowest 50% of atoms held. In rev-vdW-DF2's tests of this slab with Cl, CO and an adatom, a finer k-mesh than the energies' moved an energy of adsorption by up to 0.01 eV (0.5%), a wider cell (where the site was the same) by 0.01 eV (0.6%), and more held layers by 0.07 eV (3.3%), where the percentages are of those energies' mean size.", "method": "Plane-wave PAW DFT in our DFT code. rev-vdW-DF2 made the structures and vibrations, from starts that learned potentials proposed, and r²SCAN+rVV10, optB88-vdW and RPBE are single points on those structures. optB88-vdW is close kin to rev-vdW-DF2, so their agreement shows little. RPBE has no dispersion, so it binds large fragments too weakly, to the slab and to each other. A star marks what is adsorbed. Energies are electronic, with no zero-point energy unless they say so. PET-MAD ran with D3 dispersion. The slab is Ru100, with its lowest 50 atoms held, in a cell of 1.59 nm² by 30 Å, with a dipole correction. Its k-mesh is 2×2 shifted for structures and 3×3 shifted for energies, which are extrapolated from a Gaussian smearing of 0.2 eV. Each energy had a search for lower electronic states. rev-vdW-DF2's also tested for a magnet, and the other methods have spin only where it found one. In a bond or a structure the slab's atoms are marked (s) and the layer's (l), and z is from the slab's highest atom under the layer alone. Atoms count as bonded within 1.22 times the sum of their covalent radii plus 0.1 Å, and hollows of different stacking aren't told apart. Wavenumbers are with the slab held still, so by the reduced mass the stretch of a bond to one of its atoms is too low, by up to about half where that atom is much the lighter. The layer is held still too, so the stretch of a heavy atom's bond to one of its light atoms can be several times too low. The layer serves as the surface. Its atoms stay near their places in the lowest arrangement found in which all touch the slab, and none of the slab's moves by over about 1.8 Å. Each energy is taken against that layer alone. Whatever the equation names is added to the whole layer. Whether such a layer would form, or last at a process's temperature, isn't tested here. Each reactant and product is at its lowest found, in a cell of its own with the whole layer. But Ru(acac)3* was sought by landing the free molecule, so a lower form may lie behind a barrier. A path may pass through such a form, and the values still count from the given one.", "the_layer_alone_in_rev-vdW-DF2": {"copies_by_their_bonds": {"Al to 3 Ru": 21}, "contacts_of_bonding_length_between_copies": {"Al–Al": 51}}, "search": "The learned potential PET-MAD began 64 scans, and refined the lowest. Another search began from a low pose of Ru(acac)3* that DFT had relaxed. DFT tried only the lowest few paths, and a lower one may exist. Moves between sites are taken to be faster than the step.", "known_errors": ["Against 15 barriers of small molecules on Ru, Rh, Ir and NiAl, derived from measurements (three are those of functionals that match molecular beams, one of them RPBE), the mean absolute error was 0.41 eV (46% of the mean size) in rev-vdW-DF2, 0.50 (55%) in r²SCAN+rVV10, 0.35 (39%) in optB88-vdW and 0.16 (18%) in RPBE. On average rev-vdW-DF2 put the 7 from the gas 0.56 eV (77%) too low, the 5 splittings on the surface 0.29 eV (31%) too low and the 3 recombinations 0.28 eV (22%) too high. In rev-vdW-DF2, 29 differences between them of over 0.2 eV (0.87 on average) were 58% off, and 86% had the right sign. So rev-vdW-DF2 missed our pass mark (0.2 eV and 25%, with differences under 50% off and 85% right in sign). RPBE met it. Trends between faces are barely tested. No measured case had a halogen, a precursor or a large ligand, or was on Mo or a silicide.", "In all 26 whole reactions that were checked against tabulated enthalpies (of metal halides, carbonyls and RuO₄), all four methods put the way from the gaseous precursor to the film too far uphill, by a mean 1.6 to 1.9 eV a molecule (47% to 57% of the mean size). Their spread doesn't show this error, and how it's shared among the steps is unknown.", "That check is of clean faces. Among spectators only two values were checked, water's binding among O on Ru and CO's barrier to burning among O on Rh (with 0.44 of a layer, against the measured 0.5), and the mean absolute error was 0.18 eV (20% of the mean size) in rev-vdW-DF2, 0.33 (37%) in r²SCAN+rVV10, 0.18 (21%) in optB88-vdW and 0.27 (30%) in RPBE. These are too few for a pass.", "A lower arrangement may exist. A fragment that is no step's reactant has seldom had such a start.", "Of 161 random states and tops on covered faces, a search twice as long from another seed found one lower by over 0.1 eV for 29 (18%), by 1.12 eV at most, and only a higher one for 25. It found one for 1 of the 2 that had none.", "In 14 random cases with no spin in the narrower cells, VASP's r²SCAN+rVV10 gave the saddles' heights over their two ends within 0.008 eV of this program's on average (1.0% of their mean size), and 0.04 eV at worst."], "outcome": "The top is a saddle that was converged on DFT's forces, with a negative curvature along its mode. DFT relaxations from its two sides gave the structures before and after it. Those could stop at 0.05 eV/Å, so either may be a shelf and no true minimum. It's the highest point of a path of several stages, not all of which DFT followed. The reactants are still whole on both sides of this saddle, so it only changes how they're bound. A further search went on from there towards the products, and its top lies 1.44 eV lower in rev-vdW-DF2.", "top_above_the_reactants_eV": {"covered": {"rev-vdW-DF2": 0.36, "r²SCAN+rVV10": 0.43, "optB88-vdW": 0.36, "RPBE": 0.24, "range": "0.19 eV, 55% of their mean size (0.07 eV without RPBE)"}, "clean": {"rev-vdW-DF2": 0.41, "r²SCAN+rVV10": 0.45, "optB88-vdW": 0.37, "RPBE": 0.32}}, "top_above_the_free_molecule_eV": {"covered": {"rev-vdW-DF2": -2.23, "r²SCAN+rVV10": -2.48, "optB88-vdW": -2.52, "RPBE": 1.4, "range": "3.92 eV, 182% of their mean size (0.29 eV without RPBE)", "signs": "differ, but only by RPBE's"}, "clean": {"rev-vdW-DF2": -2.89, "r²SCAN+rVV10": -3.43, "optB88-vdW": -2.86, "RPBE": 1.33}}, "rise_of_the_top_from_the_clean_face_eV": {"rev-vdW-DF2": 0.66, "r²SCAN+rVV10": 0.94, "optB88-vdW": 0.33, "RPBE": 0.07, "range": "0.87 eV, 174% of their mean size (0.61 eV without RPBE)", "signs": "agree"}, "rates": {"about": "By transition-state theory, at kT/h over the highest in free energy of the top and the two sides, with no tunnelling, diffusion or count of equivalent paths. Where two fragments meet, a constant is per site, and is to be multiplied by both coverages. The adsorbate's atoms vibrate harmonically on a rigid slab, with imaginary modes and those under 50 cm⁻¹ raised to that, which understates the entropy of what is loosely bound. They leave out the layer's own vibrations and the entropy of its arrangements. The products apart have no energy here, so no rise to them is counted.", "°C": [200, 300, 400], "forward": {"rev-vdW-DF2_zero_point_change_to_the_top_eV": -0.03, "rev-vdW-DF2_prefactor_over_the_top_at_300_°C_per_s": "1.6e+13", "log10_rate_constant_per_s": {"rev-vdW-DF2": [9.7, 10.3, 10.8], "r²SCAN+rVV10": [8.9, 9.7, 10.3], "optB88-vdW": [9.6, 10.3, 10.8], "RPBE": [11.0, 11.4, 11.7], "range": [2.1, 1.7, 1.4], "range_without_RPBE": [0.8, 0.6, 0.5]}}, "from_the_gas": {"about": "Of an ideal gas that is trapped at every collision, and then either leaves or takes this step, on 15 sites a nm².", "collisions_per_site_and_s_at_10_Pa": [4000.0, 3700.0, 3400.0], "log10_chance_per_collision": {"rev-vdW-DF2": [0.0, 0.0, 0.0], "r²SCAN+rVV10": [0.0, 0.0, 0.0], "optB88-vdW": [0.0, 0.0, 0.0], "RPBE": [-24.6, -22.1, -20.3], "range": [24.6, 22.1, 20.3], "range_without_RPBE": [0.0, 0.0, 0.0]}}}, "in_rev-vdW-DF2": {"apart": {"Ru(acac)3*": "Ru to 2 Al; C to 1 Al (×4); O to 1 Al (×3)"}, "along_the_path": {"before": {"eV_against_the_top_on_the_structures_mesh": -0.34, "parting_Ru1–O7_Å": 2.01, "bonded": "Ru to 2 Al; C to 1 Al (×4); O to 1 Al (×3)"}, "top": {"eV_against_the_top_on_the_structures_mesh": 0.0, "parting_Ru1–O7_Å": 2.05, "bonded": "Ru to 2 Al; C to 1 Al (×4); O to 1 Al (×3)"}, "after": {"eV_against_the_top_on_the_structures_mesh": -1.1, "parting_Ru1–O7_Å": 2.36, "bonded": "Ru to 3 Al; C to 1 Al (×4); O to 1 Al (×3)"}}, "at_the_top": {"bonds_to_the_slab_Å": {"Ru1–Al(l)": [2.8, 2.82], "C8–Al(l)": [2.1], "C10–Al(l)": [2.11], "O15–Al(l)": [1.78], "O21–Al(l)": [1.84], "C36–Al(l)": [2.19], "C38–Al(l)": [2.09], "O43–Al(l)": [1.78]}, "own_bonds_Å": {"C2–C6": 1.5, "Ru1–O7": 2.05, "C6–O7": 1.27, "C6–C8": 1.45, "C8–C10": 1.53, "C10–C11": 1.52, "Ru1–O15": 2.15, "C10–O15": 1.45, "C16–C20": 1.5, "C20–O21": 1.32, "C20–C22": 1.38, "C22–C24": 1.42, "C24–C25": 1.51, "Ru1–O29": 2.05, "C24–O29": 1.27, "C30–C34": 1.5, "Ru1–O35": 2.03, "C34–O35": 1.27, "C34–C36": 1.44, "C36–C38": 1.53, "C38–C39": 1.52, "Ru1–O43": 2.15, "C38–O43": 1.48}, "bader_charge_e": "not given, as its basins were doubtful", "work_function_eV": {"the_layer_alone": 4.56, "with_it": 3.61}, "wavenumbers_cm-1": "113i 41 44 56 70 72 74 88 103 115 124 127 135 145 163 172 177 179 183 187 192 215 217 237 242 248 256 259 267 273 288 295 302 312 361 368 377 416 427 453 460 464 505 509 540 564 599 605 613 617 625 645 701 704 761 763 815 821 832 909 911 916 933 939 948 973 974 987 991 992 998 1008 1012 1019 1022 1069 1072 1098 1104 1169 1175 1177 1237 1312 1316 1336 1337 1341 1342 1342 1343 1358 1396 1403 1407 1411 1412 1414 1416 1418 1422 1425 1432 1435 1481 1488 1497 1553 2864 2905 2905 2912 2915 2925 2934 2941 2962 2969 2974 2978 2980 2990 2991 3003 3021 3045 3046 3046 3091", "structure_Å": "Ru1 0.00 0.00 4.46; C2 2.84 2.91 5.79; H3 3.79 2.71 6.32; H4 2.10 3.29 6.50; H5 3.06 3.68 5.03; C6 2.35 1.67 5.11; O7 1.27 1.17 5.56; C8 3.13 1.12 4.01; H9 4.14 1.56 4.02; C10 3.16 -0.40 3.86; C11 3.69 -1.11 5.10; H12 3.68 -2.21 4.95; H13 4.73 -0.81 5.29; H14 3.08 -0.89 5.99; O15 1.79 -0.83 3.62; C16 -3.97 -2.43 5.11; H17 -4.26 -2.63 6.15; H18 -4.35 -3.27 4.49; H19 -4.48 -1.52 4.76; C20 -2.48 -2.30 4.97; O21 -2.00 -1.75 3.88; C22 -1.67 -2.77 5.98; H23 -2.16 -3.35 6.76; C24 -0.27 -2.58 6.12; C25 0.51 -3.47 7.05; H26 -0.15 -4.06 7.71; H27 1.11 -4.17 6.44; H28 1.21 -2.88 7.65; O29 0.42 -1.70 5.52; C30 -3.90 0.93 6.13; H31 -4.81 0.85 5.51; H32 -4.00 1.83 6.74; H33 -3.81 0.05 6.78; C34 -2.69 1.07 5.24; O35 -1.67 0.38 5.55; C36 -2.74 1.99 4.13; H37 -3.61 2.66 4.26; C38 -1.48 2.83 3.93; C39 -1.14 3.67 5.15; H40 -0.94 3.03 6.03; H41 -0.25 4.29 4.96; H42 -1.97 4.35 5.39; O43 -0.32 1.96 3.64; Al(l) 1.01 -0.96 2.03; Al(l) -0.34 1.31 1.98; Al(l) 2.59 1.52 2.02; Al(l) 4.12 -0.84 2.04; Al(l) -1.87 -1.11 2.15; Al(l) -3.31 1.30 2.13; Al(l) -1.70 3.84 2.12"}}, "notes": ["Ru(acac)3* is taken as it lands from the gas, with no full bond from its Ru to the slab. A form with one may be much lower, and may be the one in which it lands on another face.", "On the clean face, the reactants are still whole on both sides of the saddle, so it only changes how they're bound.", "In RPBE the reactant lies above the free molecule at this structure, so barriers and rates from that state mean little there."], "notes_on_the_results": {"doubts": ["Ru(acac)3* moves an atom of the slab or the layer by 1.13 Å, so it doesn't simply lie on the face as that was cut.", "The top moves an atom of the slab or the layer by 1.05 Å, so it doesn't simply lie on the face as that was cut."]}, "run_times": ["a search for a fragment's layers with the learned potential PET-MAD (131 atoms): 2,350 s on 16 vCPUs (Intel Xeon).", "anneals by molecular dynamics, and relaxations with a learned potential, and not DFT (121 atoms): 147 s on one shared H100.", "relaxations with a learned potential, and not DFT (121 atoms): 2 s on one shared H100.", "rev-vdW-DF2 relaxation of a slab in our DFT code, 5 runs (121 atoms): 115 to 303 s each on 16 vCPUs (AMD EPYC, Intel Xeon).", "rev-vdW-DF2 single point on a slab in our DFT code, with a search for lower electronic states, 2 runs (121 atoms): 125 to 1,157 s each on 16 vCPUs (AMD EPYC, Intel Xeon).", "a search for a fragment's poses with the learned potential PET-MAD (164 atoms): 2,050 s on 16 vCPUs (AMD EPYC).", "a search for a step's saddles with the learned potential PET-MAD, 3 runs (164 atoms): 2,775 to 9,937 s each on 16 vCPUs (AMD EPYC, Intel Xeon).", "rev-vdW-DF2 search for a saddle and its ends in our DFT code, with the learned potential PET-MAD choosing the steps, 3 runs (164 atoms): 2,229 to 37,720 s each on 16 vCPUs (AMD EPYC, Intel Xeon).", "a run of our DFT code that needed more memory, 2 runs (121 to 164 atoms): 422 to 529 s each on 16 vCPUs (AMD EPYC, Intel Xeon).", "rev-vdW-DF2 single point on a slab in our DFT code, with a search for lower electronic states, 2 runs (121 to 164 atoms): 595 to 2,478 s each on 32 vCPUs (AMD EPYC, Intel Xeon).", "r²SCAN+rVV10 single point on a slab in our DFT code, with a search for lower electronic states, 2 runs (121 to 164 atoms): 694 to 902 s each on 16 vCPUs (Intel Xeon).", "optB88-vdW single point on a slab in our DFT code, with a search for lower electronic states, 2 runs (121 to 164 atoms): 150 to 238 s each on 16 vCPUs (AMD EPYC, Intel Xeon).", "RPBE single point on a slab in our DFT code, with a search for lower electronic states, 2 runs (121 to 164 atoms): 103 to 192 s each on 16 vCPUs (AMD EPYC, Intel Xeon).", "rev-vdW-DF2 force constants of an adsorbate by finite differences in our DFT code, 8 runs (164 atoms): 1,932 to 6,483 s each on 16 vCPUs (Intel Xeon)."]}